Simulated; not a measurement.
{"formula": "FeNiIr2", "space_group": "I4/mmm", "property": "Mössbauer parameters", "of": {"nucleus": "193Ir"}, "method": {"name": "r²SCAN", "program": "dft", "known_error": "These runs use the DFT code's usual PAW data, as the ground state did."}, "notes": ["The hyperfine field rests on the calculated magnetic order, leaves out its orbital and dipolar parts, which can be as large, and isn't given as a value. It has hardly been tested at this nucleus, and may be several times off.", "Spin–orbit coupling is left out, which can move the gradients at and beside Ir. In our tests it moved some heavy elements' by next to nothing, and Bi's in Bi₂Se₃ by over half.", "The gradients are those of the magnetic state, whose order, uneven filling of the orbitals or slight distortion can give a site a gradient or an asymmetry that the structure's symmetry forbids.", "The remaining notes are on the crystal's structure and ground state.", "r²SCAN puts the magnetic metals Cr, Fe and Co too low in energy beside many of their compounds, so one that has been made can seem unstable, most of all where that element is among its competing phases.", "r²SCAN can give a metal moments that are too large, or that the real one lacks, and can choose the wrong order."], "caution": "The crystal's structure or ground state is in some doubt; see the notes after the results.", "structure": {"cell": {"a": 3.832, "c": 7.005}, "sites": [["Fe", "2a", 0, 0, 0], ["Ni", "2b", 0, 0, 0.5], ["Ir", "4d", 0, 0.5, 0.25]], "relaxed_in": "r²SCAN", "starting_structure": "a calculated one from the Alexandria database"}, "values": {"sites": {"Ir": {"isomer_shift_mm_per_s": 0.54, "quadrupole_splitting_mm_per_s": 1.68, "Vzz_1e21_V_per_m2": 10.8, "asymmetry": 0.22, "Vzz_axis": "along c", "contact_hyperfine_field_T": null}}}, "ground_state": {"method": "r²SCAN", "program": "dft", "energy_above_hull_meV_per_atom": 32, "magnetic_order": "antiferromagnetic"}, "notes_on_the_results": {"notes": ["The parameters are for atoms at rest. Velocities are for the γ ray of 73 keV. The splitting has the sign of eQVzz, for the ground level's tabulated quadrupole moment Q of +751 mb (Stone, IAEA, INDC(NDS)-0833, 2021).", "At Ir the calculation gives a contact hyperfine field of zero.", "By Löwdin's projections in the DFT code, Ir's d orbitals hold 8.05 electrons, and dxy + dx²−y² − (dxz + dyz)/2 − dz² is −0.11, with z along the axis of Vzz. These counts move charge from anions to cations, so they compare only between sites with like neighbours, and to about 0.03 electron. A positive imbalance makes Vzz more positive, but uneven p orbitals, which aren't counted, often outweigh it.", "The isomer shift is against Ir metal, from the density at the nucleus by a straight line that is fitted to the measured shifts of 7 sites. So few sites make the known error itself unsure, and five of them are complex ions, which we calculated in salts of our own choice.", "The remaining notes are on the crystal's structure and ground state.", "A non-collinear magnetic order, of which none was calculated, is likely to be lower."]}, "run_times": {"this_property": ["r²SCAN single point with electric field gradients (8 atoms, 4,050 k-points, spin-polarised): 1.7 min on 16 vCPUs (Intel Xeon).", "r²SCAN single point with electric field gradients on a coarser k-mesh as a check (8 atoms, 1,728 k-points, spin-polarised): 52 s on 16 vCPUs (Intel Xeon).", "r²SCAN single point (8 atoms, 810 k-points, spin-polarised): 15 s on 16 vCPUs (AMD EPYC).", "Together these used 45 vCPU-minutes."]}}